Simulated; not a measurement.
{"reaction": "InCl2(dmp) → InCl2 + dmp", "what": "Loss of dmp from dichloro(3-dimethylaminopropyl)indium as a radical, in the gas", "ligands": {"dmp": "3-dimethylaminopropyl"}, "about": "Each species is calculated as one uncharged molecule in vacuum, in its lowest form found, whatever its form in a real solid, liquid or vapour. Molecules are chosen to fill series, and some have never been made.", "series": ["Loss of dmp from MCl2(dmp) as a radical, in the gas", "Loss of X from InCl2X as a radical, in the gas", "Loss of dmp from In(dmp)Z2 as a radical, in the gas"], "method": {"program": "The DFT code, in Gaussian basis sets, with all electrons and scalar relativity (X2C).", "structures": "Shapes, conformers and spins were searched with the learned potential OrbMol-v2. The lowest few of each spin were then relaxed in PBE0-D3(BJ), which also gave the harmonic vibrations. That used x2c-TZVPPall on C and H, and the energies' basis on other atoms.", "energies": "Single points on those structures, each with a search for lower electronic states, in x2c-TZVPPall (quadruple zeta from K on) with added diffuse functions, and with no counterpoise correction. Open shells are unrestricted, and so is a singlet where that lowers it. Each species has the spin that is lowest in ωB97M-V, which is the main method. ωB97M(2) is a double hybrid.", "CCSD(T)": "On restricted Hartree–Fock orbitals, in x2c-TZVPPall, plus MP2's change on going to x2c-QZVPPall with added diffuse functions. Hf to Hg instead have cc-pwCVTZ-PP and cc-pwCVQZ-PP, with core potentials. The valence is correlated, with any shells just under it, and the rest is frozen. It isn't extrapolated to a complete basis.", "thermal_terms": "An ideal gas at 1 bar, of rigid rotors with PBE0-D3(BJ)'s unscaled harmonic vibrations. The entropy of modes under about 100 cm⁻¹ is damped by Grimme's formula. Only one conformer counts, so entropies and free energies of floppy molecules are rough. All the methods share these terms, and the spin–orbit shift.", "charges_and_bond_orders": "Intrinsic charges and spin populations come from the DFT code's own form of intrinsic atomic orbitals, and bond orders are Wiberg–Mayer indices in similar orbitals.", "spin_orbit_coupling": "Its shift is that of self-consistent two-component PBE0, in a triple-zeta basis with spin–orbit core potentials on heavy atoms. A light degenerate radical has its first-order lowering instead, and a free F, Cl or Br atom has its hydride's shift plus that lowering (an atom's from the DFT code's built-in PBE atom)."}, "check_against_measurements": "This reaction counts as unchecked, as the check had too few cases like it. On 36 measured main-group bond enthalpies (nearly all to H, halogens or alkyls, and none of them to Ga or In), ωB97M-V is off by a mean of 10 kJ/mol (3.1%), and passes the marks that were set beforehand.", "check_of_the_search": "Of 139 random reactions that were searched again, with 2.5 times the effort and other random starts, 0 of 263 species and 2 of 32 saddles came out over 4 kJ/mol lower. The largest fall in a barrier was 41 kJ/mol (13%). The reaction enthalpies moved by a mean of 0.1 kJ/mol (0.04%). That leaves out 1 whose repeat hadn't ended.", "products_less_reactants": {"enthalpy_at_298_K_kJ_per_mol": {"ωB97M-V": 350.0, "PBE0-D3(BJ)": 329.9, "r²SCAN-D4": 316.1, "ωB97M(2)": 357.9, "CCSD(T)": 355.5}, "agreement": "The 5 values agree on its sign. They span 42 kJ/mol, or 12% of ωB97M-V's.", "its_parts_kJ_per_mol": {"ωB97M-V electronic energy": 365.1, "spin–orbit shift": 0.1, "PBE0-D3(BJ) zero-point energy": -18.1, "heating to 298 K": 2.9}, "PBE0-D3(BJ)_entropy_at_298_K_J_per_mol_K": 215, "ωB97M-V_Gibbs_energy_at_1_bar_kJ_per_mol": {"298 K": 286, "500 K": 241, "700 K": 197}, "D3(BJ)_dispersion's_part_of_PBE0's_value_kJ_per_mol": 22.4}, "the_broken_bond_in_PBE0-D3(BJ)": {"ligand": "dmp", "binds": "by 2 of its 2 possible donor atoms", "distances_Å": {"In–C": 2.157, "In–N": 2.352}, "sum_of_those_bonds'_orders": 1.15, "ligand's_intrinsic_charge_e": -0.04, "ligand's_Bader_charge_e": -0.2, "electronic_energy_to_part_the_unrelaxed_fragments_kJ_per_mol": 384, "their_relaxation_afterwards_kJ_per_mol": {"the rest": -2, "the ligand": -38}}, "ceilings_on_the_rate": {"method": "A rough ceiling, as no path was searched: the equilibrium constant, times the rate at which the two products would rejoin if every collision of hard spheres 5 Å across did so, and at most kT/h. A barrier to rejoining, a change of spin or the need to line up makes the real rate lower, perhaps by powers of ten. It's the forward rate alone, in the high-pressure limit, so a small molecule at a reactor's pressure can be far slower, and a surface far faster. The rates aren't checked against measurements, and an error of 10 kJ/mol changes one 8-fold at 300 °C. The methods share their entropies, whose error can be tenfold too, and isn't in the spread.", "200 °C": {"log10_of_the_rate_per_s": {"ωB97M-V": -17.6, "PBE0-D3(BJ)": -15.4, "r²SCAN-D4": -13.8, "ωB97M(2)": -18.4, "CCSD(T)": -18.2}, "spread_across_methods_in_powers_of_ten": 4.6, "in_ωB97M-V": {"set_by": "the products' parting", "ΔH_kJ_per_mol": 349, "log10_of_the_prefactor_of_exp(−ΔH/RT)_per_s": 21.0}}, "300 °C": {"log10_of_the_rate_per_s": {"ωB97M-V": -10.8, "PBE0-D3(BJ)": -9.0, "r²SCAN-D4": -7.7, "ωB97M(2)": -11.6, "CCSD(T)": -11.3}, "spread_across_methods_in_powers_of_ten": 3.8, "in_ωB97M-V": {"set_by": "the products' parting", "ΔH_kJ_per_mol": 348, "log10_of_the_prefactor_of_exp(−ΔH/RT)_per_s": 20.9}}, "400 °C": {"log10_of_the_rate_per_s": {"ωB97M-V": -6.1, "PBE0-D3(BJ)": -4.6, "r²SCAN-D4": -3.5, "ωB97M(2)": -6.7, "CCSD(T)": -6.5}, "spread_across_methods_in_powers_of_ten": 3.2, "in_ωB97M-V": {"set_by": "the products' parting", "ΔH_kJ_per_mol": 347, "log10_of_the_prefactor_of_exp(−ΔH/RT)_per_s": 20.8}}}, "species": [{"species": "InCl2(dmp)", "name": "dichloro(3-dimethylaminopropyl)indium", "formula": "C5H12Cl2InN", "spin": "singlet", "starts_relaxed": {"by the learned potential": 24, "by DFT, until clearly higher": 1}, "in_PBE0-D3(BJ)": {"bonds_to_the_centre": [{"ligand": "Cl", "count": 2, "distances_Å": {"In–Cl": 2.36}, "bond_order": 0.81, "relaxed_force_constant_N_per_m": 174, "ligand's_intrinsic_charge_e": -0.44}, {"ligand": "dmp", "count": 1, "binds": "by 2 of its 2 possible donor atoms", "distances_Å": {"In–C": 2.157, "In–N": 2.352}, "sum_of_those_bonds'_orders": 1.15, "ligand's_intrinsic_charge_e": -0.04}], "angles_degrees": {"C–In–Cl": [121, 126], "C–In–N": [84], "Cl–In–Cl": [111], "Cl–In–N": [101, 102]}, "centre's_charge_e": {"intrinsic": 0.91, "Bader": 1.48}, "dipole_moment_D": 6.46, "highest_filled_level_eV": -7.42, "orbital_gap_eV": 6.65, "zero_point_energy_kJ_per_mol": 449.2, "entropy_at_298_K_J_per_mol_K": 466, "strongest_harmonic_infrared_bands_[cm⁻¹,km/mol]": [[332, 39], [343, 67], [1503, 46], [3022, 118], [3046, 44]], "atoms_Å": "In 0.000 0.000 0.000; Cl -1.893 1.334 0.455; Cl 1.989 1.171 0.466; C -0.165 -1.776 -1.212; C 0.039 -2.946 -0.254; C -0.611 -2.715 1.105; N -0.081 -1.523 1.791; C 1.263 -1.761 2.317; C -0.971 -1.103 2.872; H -1.165 -1.788 -1.649; H 0.559 -1.781 -2.024; H -0.383 -3.870 -0.663; H 1.106 -3.142 -0.121; H -1.683 -2.553 0.967; H -0.491 -3.591 1.755; H 1.641 -0.847 2.773; H 1.946 -2.036 1.516; H 1.245 -2.563 3.064; H -0.569 -0.208 3.346; H -1.065 -1.893 3.627; H -1.953 -0.862 2.470"}}, {"species": "InCl2", "name": "indium dichloride", "formula": "Cl2In", "spin": "doublet", "⟨S²⟩_in_ωB97M-V": 0.755, "starts_relaxed": {"by the learned potential": 8, "by DFT, until clearly higher": 3}, "in_PBE0-D3(BJ)": {"bonds_to_the_centre": [{"ligand": "Cl", "count": 2, "distances_Å": {"In–Cl": 2.352}, "bond_order": 0.95, "relaxed_force_constant_N_per_m": 178, "ligand's_intrinsic_charge_e": -0.36}], "angles_degrees": {"Cl–In–Cl": [119]}, "centre's_charge_e": {"intrinsic": 0.72, "Bader": 1.12}, "centre's_intrinsic_spin_population": 0.67, "dipole_moment_D": 2.57, "highest_filled_level_eV": -7.11, "orbital_gap_eV": 2.65, "zero_point_energy_kJ_per_mol": 4.5, "entropy_at_298_K_J_per_mol_K": 312, "strongest_harmonic_infrared_bands_[cm⁻¹,km/mol]": [[320, 19], [349, 82]], "atoms_Å": "In 0.000 0.000 0.000; Cl -2.211 -0.617 0.513; Cl 1.285 -1.389 -1.397"}}, {"species": "dmp", "name": "3-dimethylaminopropyl radical", "formula": "C5H12N", "smiles": "[CH2]CCN(C)C", "spin": "doublet", "⟨S²⟩_in_ωB97M-V": 0.753}], "run_times": ["search over shapes, conformers and spins, with the learned potential OrbMol-v2, 3 runs (3 to 21 atoms): 12 to 99 s each on 4 vCPUs (AMD EPYC).", "PBE0-D3(BJ) relaxations and vibrations, in the DFT code, 2 runs (18 to 21 atoms): 72 to 300 s each on 8 vCPUs (AMD EPYC).", "single points in four functionals, with PBE0's charges and bond orders, in the DFT code, 2 runs (18 to 21 atoms): 45 to 243 s each on 8 vCPUs (AMD EPYC).", "PBE0-D3(BJ) relaxations and vibrations, in the DFT code (3 atoms): 102 s on 4 vCPUs (AMD EPYC).", "single points in four functionals, with PBE0's charges and bond orders, in the DFT code (3 atoms): 43 s on 4 vCPUs (AMD EPYC).", "PBE0 single points without and with spin–orbit coupling, in the DFT code (21 atoms): 21 s on 8 vCPUs (AMD EPYC).", "CCSD(T) in a triple-zeta basis, and MP2 in a quadruple-zeta one, in the DFT code (21 atoms): 560 s on 32 vCPUs (AMD EPYC).", "PBE0 single points without and with spin–orbit coupling, in the DFT code, 2 runs (3 to 18 atoms): 23 to 68 s each on 4 vCPUs (AMD EPYC).", "CCSD(T) in a triple-zeta basis, and MP2 in a quadruple-zeta one, in the DFT code (3 atoms): 14 s on 8 vCPUs (AMD EPYC).", "CCSD(T) in a triple-zeta basis, and MP2 in a quadruple-zeta one, in the DFT code (18 atoms): 506 s on 16 vCPUs (AMD EPYC).", "PBE0-D3(BJ) single points of the two unrelaxed fragments, in the DFT code (3 atoms): 10 s on 8 vCPUs (AMD EPYC)."]}